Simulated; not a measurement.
{"formula": "C18H34N4O6", "space_group": "P-1", "property": "orbital make-up of the electronic states", "method": {"name": "r²SCAN+rVV10, with Löwdin's projections of the states", "program": "our DFT code", "known_error": "In our tests on 61 crystals, our DFT code and VASP agreed within 0.05 eV on a centre and 1 point on a share nine times in ten, but another choice of orbitals often changes a share by 10 to 60% of itself, and typically moves a centre by 0.1 eV, or by 0.3 for an early metal's d and 0.7 for a metal's p."}, "notes": ["Our DFT code projects the states on free atoms' orbitals, made orthogonal by Löwdin's method, and our own script averages over energy, so counts and shares are approximate.", "A shell's centre is the mean energy of the middle 80% of its filled states, over all its element's atoms, and its marks are the means around their 10% and 90% points. Its count includes its share of the bonds, so a formally empty shell has one too.", "What a shell has below the lowest energy that is counted, as in the 2s bands of N, O and F, is left out, so its count can be short.", "Energies are from the valence-band top, and states are counted down to −12 eV. A shell may have gaps between its marks, so its centre is a mean and needn't be a level. Weight in a distant band can pull a mark far out, and the centre too.", "The shares of the highest filled and the lowest empty state are means over any states that are degenerate with them. Those within 0.3 eV can differ, since a flatter band nearby can outweigh that state.", "The rest of the states lies in shells that aren't named, such as most elements' outer s, or in no orbital, as between the atoms.", "The remaining notes are on the crystal's structure and ground state.", "In a crystal of molecules, the gap in r²SCAN+rVV10 was typically 35 to 45% narrower than by G₀W₀ in our tests."], "values": {"filled_shells": {"C 2p": {"electrons_per_atom": 2.8, "centre_eV": -4.35, "lower_mark_eV": -8.4, "upper_mark_eV": -1.6}, "H 1s": {"electrons_per_atom": 0.7, "centre_eV": -4.81, "lower_mark_eV": -9.2, "upper_mark_eV": -1.6}, "O 2p": {"electrons_per_atom": 4.7, "centre_eV": -2.51, "lower_mark_eV": -6.4, "upper_mark_eV": -0.1}, "N 2p": {"electrons_per_atom": 3.8, "centre_eV": -5.86, "lower_mark_eV": -9.2, "upper_mark_eV": -0.8}}, "shares_within_0.3_eV_of_the_valence_band_top_percent": {"O 2p": 76, "N 2p": 10, "C 2p": 9, "H 1s": 2, "the rest": 3}, "shares_within_0.3_eV_of_the_conduction_band_bottom_percent": {"C 2p": 44, "O 2p": 26, "N 2p": 23, "H 1s": 2, "the rest": 5}, "shares_of_the_highest_filled_state_percent": {"O 2p": 71, "N 2p": 12, "C 2p": 11, "H 1s": 2, "the rest": 4}, "shares_of_the_lowest_empty_state_percent": {"C 2p": 44, "O 2p": 26, "N 2p": 22, "H 1s": 2, "the rest": 6}}, "structure": {"cell": {"a": 4.982, "b": 9.456, "c": 10.644, "alpha": 80.73, "beta": 84.76, "gamma": 85.54}, "sites": [["C", "2i", 0.0097, 0.2745, 0.1496], ["C", "2i", 0.0931, 0.7539, 0.7104], ["C", "2i", 0.0922, 0.4762, 0.3236], ["C", "2i", 0.1543, 0.613, 0.6578], ["C", "2i", 0.1974, 0.5023, 0.1829], ["C", "2i", 0.2585, 0.3615, 0.1298], ["C", "2i", 0.392, 0.1305, 0.8038], ["C", "2i", 0.4539, 0.0534, 0.5454], ["C", "2i", 0.4103, 0.8061, 0.3063], ["H", "2i", 0.0615, 0.1804, 0.3437], ["H", "2i", 0.0961, 0.9251, 0.8823], ["H", "2i", 0.0388, 0.5786, 0.3575], ["H", "2i", 0.0428, 0.5685, 0.1295], ["H", "2i", 0.1223, 0.1579, -0.0005], ["H", "2i", 0.1494, 0.6672, 0.9065], ["H", "2i", 0.2252, 0.6352, 0.5567], ["H", "2i", 0.1511, 0.9314, 0.4243], ["H", "2i", 0.2406, 0.0808, 0.1385], ["H", "2i", 0.2717, 0.8164, 0.6995], ["H", "2i", 0.2503, 0.4197, 0.3817], ["H", "2i", 0.3181, 0.5504, 0.7075], ["H", "2i", 0.2221, 0.7882, 0.2675], ["H", "2i", 0.3274, 0.3811, 0.0282], ["H", "2i", 0.3779, 0.5639, 0.1691], ["H", "2i", 0.42, 0.2968, 0.1798], ["H", "2i", 0.4997, 0.2973, 0.6502], ["O", "2i", 0.2135, 0.0927, 0.5652], ["O", "2i", 0.2226, 0.2171, 0.8497], ["O", "2i", 0.4171, 0.9969, 0.842], ["N", "2i", 0.0721, 0.1362, 0.0992], ["N", "2i", 0.3471, 0.9012, 0.3996]], "relaxed_in": "r²SCAN+rVV10", "starting_structure": "a measured one from the Crystallography Open Database"}, "ground_state": {"method": "r²SCAN+rVV10", "program": "our DFT code", "energy_above_hull_meV_per_atom": 85, "magnetic_order": "none"}, "notes_on_the_results": {"notes": ["The remaining notes are on the crystal's structure and ground state.", "Its volume ends 7% smaller than in the measured structure from which it began. The calculation leaves out thermal and zero-point expansion."]}, "run_times": {"this_property": ["Our DFT code, r²SCAN+rVV10 single point with density of states (62 atoms, 45 k-points, 396-point k-mesh for the density of states): 1.8 min on 16 vCPUs (AMD EPYC)."]}}